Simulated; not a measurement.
{"formula": "La2Rh4IrSb3", "space_group": "P-4m2", "property": "magnetic ground state among collinear orders", "method": {"name": "r²SCAN", "program": "dft", "known_error": "On metals with no moment on V to Ni or in an f shell in our tests, it told rightly whether a magnet has a net moment or is an antiferromagnet in 4 of 7, gave moments to 7 of 18 that have no magnetic order, and made weak magnets' moments several times too large. Its competing phases and elements may have used any of our builds. Put on one zero, their energies agreed within 0.13 meV per atom in nine of ten, but about one magnetic run in fifty ended in another state."}, "notes": ["The moments are spins alone, and a site's is that within a sphere whose radius is about 0.4 of its atom's shortest bond.", "A label such as Rh1 counts that element's sites, in the structure's order.", "The values with spin–orbit coupling rest on a further run, with no atom moved and the spins started along c. All the others leave it out.", "The polarisation is averaged over about 0.1 eV.", "The magnetic orders were compared without spin–orbit coupling, which is strong on Rh, and can change which is lowest."], "caution": "Some of these results are doubtful; see the notes after them.", "structure": {"cell": {"a": 4.473, "c": 10.514}, "sites": [["La", "2g", 0, 0.5, 0.2542], ["Rh", "1a", 0, 0, 0], ["Rh", "1b", 0.5, 0.5, 0], ["Rh", "2g", 0, 0.5, 0.6212], ["Ir", "1c", 0.5, 0.5, 0.5], ["Sb", "1d", 0, 0, 0.5], ["Sb", "2g", 0, 0.5, 0.8674]], "relaxed_in": "r²SCAN", "starting_structure": "a calculated one from the Alexandria database"}, "values": {"magnetic_order": "ferromagnetic", "kind_of_order_is_decided_in_this_method": false, "net_moment_μB_per_formula_unit": 0.71, "magnetisation_T": 0.039, "site_moments_μB": {"Rh1": 0.33, "Rh2": 0.35}, "spin_polarisation_at_fermi_level_percent": 2, "with_spin_orbit": {"sizes_of_spin_moments_μB": {"Rh": {"from": 0.0, "to": 0.34}}, "net_spin_moment_μB_per_formula_unit": 0.75}, "without_it_on_the_same_k_points": {"sizes_of_spin_moments_μB": {"Rh": {"from": 0.0, "to": 0.35}}, "net_spin_moment_μB_per_formula_unit": 0.75}, "list_of_orders": [{"order": "parallel spins", "energy_meV_per_magnetic_atom": 0}, {"order": "spins opposed in none of the Rh2–Rh2 pairs at 4.47 Å and all of the Rh1–Rh1 pairs at 10.51 Å", "energy_meV_per_magnetic_atom": 0.3}, {"order": "spins opposed in all of the Rh2–Rh2 pairs at 4.47 Å (0.2 μB on only half of the Rh)", "energy_meV_per_magnetic_atom": 8.1}]}, "ground_state": {"method": "r²SCAN", "program": "dft", "energy_above_hull_meV_per_atom": 71}, "notes_on_the_results": {"notes": ["By their coarse meshes of k-points, the list's energies can be several meV off.", "The magnetic order is undecided, since the lowest states are too close to rank with confidence. One of them has opposed spins and no net moment, and the values are for another. DFT often gives a metal weak moments that the real one lacks, so this one's may not be real.", "This is the lowest state found from 13 collinear starts. The list's distances and energies, per magnetic atom, are from rougher runs with fewer k-points, on the structure relaxed from parallel spins. With the full k-points, and relaxed only where that promised a gain, the best other state lies 0.6 meV per magnetic atom higher. The list leaves out further states, from +9.1 up. The atoms that count as magnetic here are half of the Rh."]}}